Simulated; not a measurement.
{"formula": "NaAcCd2O4", "space_group": "I4/mmm", "property": "electric field gradients and quadrupole couplings", "method": {"name": "r²SCAN", "program": "dft", "known_error": "In our tests on 74 crystals, 83 quadrupole couplings of various elements lay typically 10% from the measured ones, and within 25% four times in five, though small ones can be far off."}, "notes": ["The gradients are for atoms at rest. Vzz is the tensor's principal value of largest size. A coupling is the size of eQVzz/h, for the isotope's tabulated quadrupole moment Q (Stone, IAEA, INDC(NDS)-0833, 2021). A site's number counts its element's sites in the structure's order.", "We haven't compared a gradient at Ac with measurement, so the known error doesn't cover it.", "The values leave out spin–orbit coupling.", "The remaining notes are on the crystal's structure and ground state.", "The gap of an oxide of Zn, Cd, In or tetravalent Sn in r²SCAN is often half the real one.", "With spin–orbit coupling a gap in r²SCAN is usually too narrow, so it needn't be nearer the real one than the gap without."], "structure": {"cell": {"a": 4.901, "c": 9.762}, "sites": [["Na", "2a", 0, 0, 0], ["Cd", "4d", 0, 0.5, 0.25], ["Ac", "2b", 0, 0, 0.5], ["O", "4c", 0, 0.5, 0], ["O", "4e", 0, 0, 0.2429]], "relaxed_in": "r²SCAN", "starting_structure": "a calculated one from the Alexandria database"}, "values": {"sites": {"Na": {"Vzz_1e21_V_per_m2": -0.63, "asymmetry": 0.0, "Vzz_axis": "along c (towards a neighbouring O)", "isotope": "23Na", "quadrupole_coupling_size_MHz": 1.57, "highest_NQR_line_MHz": 0.787}, "Cd": {"Vzz_1e21_V_per_m2": -0.59, "asymmetry": 0.0}, "Ac": {"Vzz_1e21_V_per_m2": 13.2, "asymmetry": 0.0}, "O1": {"Vzz_1e21_V_per_m2": 9.19, "asymmetry": 0.46, "isotope": "17O", "quadrupole_coupling_size_MHz": 5.69, "highest_NQR_line_MHz": 1.64}, "O2": {"Vzz_1e21_V_per_m2": -8.85, "asymmetry": 0.0, "isotope": "17O", "quadrupole_coupling_size_MHz": 5.48, "highest_NQR_line_MHz": 1.64}}}, "ground_state": {"method": "r²SCAN", "program": "dft", "energy_above_hull_meV_per_atom": 61, "magnetic_order": "none"}, "run_times": {"this_property": ["r²SCAN single point with electric field gradients (8 atoms, 400 k-points): 13 s on 4 vCPUs (Intel Xeon)."]}}